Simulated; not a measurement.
{"formula": "NaBaY(BO3)2", "space_group": "R-3", "property": "orbital make-up of the electronic states", "method": {"name": "r²SCAN, with Löwdin's projections of the states", "program": "our DFT code", "known_error": "In our tests on 61 crystals, our DFT code and VASP agreed within 0.05 eV on a centre and 1 point on a share nine times in ten, but another choice of orbitals often changes a share by 10 to 60% of itself, and typically moves a centre by 0.1 eV, or by 0.3 for an early metal's d and 0.7 for a metal's p."}, "notes": ["Our DFT code projects the states on free atoms' orbitals, made orthogonal by Löwdin's method, and our own script averages over energy, so counts and shares are approximate.", "A shell's centre is the mean energy of the middle 80% of its filled states, over all its element's atoms, and its marks are the means around their 10% and 90% points. Its count includes its share of the bonds, so a formally empty shell has one too.", "What a shell has below the lowest energy that is counted, as in the 2s bands of N, O and F, is left out, so its count can be short.", "Energies are from the valence-band top, and states are counted down to −12 eV, or −17 for Ba 5p. A shell may have gaps between its marks, so its centre is a mean and needn't be a level. Weight in a distant band can pull a mark far out, and the centre too.", "The shares of the highest filled and the lowest empty state are means over any states that are degenerate with them. Those within 0.3 eV can differ, since a flatter band nearby can outweigh that state.", "The empty d shell of Ba is projected on for the shares, and not for the counts.", "The d shells of Ba and Y are wide enough to take in part of the neighbours' states, so their weight in the filled states can be too high.", "These states are calculated without spin–orbit coupling, which would split Ba 5p.", "The remaining notes are on the crystal's structure and ground state.", "The gap in r²SCAN is typically 20 to 30% too narrow, by our tests."], "caution": "Some of these results are doubtful; see the notes after them.", "structure": {"cell": {"a": 5.345, "c": 35.929}, "sites": [["Na", "6c", 0, 0, 0.1172], ["Ba", "6c", 0, 0, 0.3984], ["Y", "3a", 0, 0, 0], ["Y", "3b", 0, 0, 0.5], ["B", "6c", 0, 0, 0.2062], ["B", "6c", 0, 0, 0.294], ["O", "18f", 0.0421, 0.4609, 0.8727], ["O", "18f", 0.0369, 0.5166, 0.3729]], "relaxed_in": "r²SCAN", "starting_structure": "a calculated one from the Materials Project"}, "values": {"filled_shells": {"Ba 5p": {"electrons_per_atom": 5.9, "centre_eV": -10.69, "lower_mark_eV": -10.9, "upper_mark_eV": -9.6}, "Y 4d": {"electrons_per_atom": 1.2, "centre_eV": -3.18, "lower_mark_eV": -5.8, "upper_mark_eV": -1.1}, "B 2p": {"electrons_per_atom": 1.1, "centre_eV": -4.09, "lower_mark_eV": -4.8, "upper_mark_eV": -3.1}, "O 2p": {"electrons_per_atom": 5.0, "centre_eV": -2.44, "lower_mark_eV": -5.2, "upper_mark_eV": -0.6}}, "shares_within_0.3_eV_of_the_valence_band_top_percent": {"O 2p": 96, "Y 4d": 1, "Ba 5d": 1, "the rest": 2}, "shares_within_0.3_eV_of_the_conduction_band_bottom_percent": {"Y 4d": 10, "O 2p": 3, "Ba 5d": 1, "the rest": 86}, "shares_of_the_highest_filled_state_percent": {"O 2p": 99, "the rest": 1}, "shares_of_the_lowest_empty_state_percent": {"Y 4d": 8, "O 2p": 2, "the rest": 89}}, "ground_state": {"method": "r²SCAN", "program": "our DFT code", "energy_above_hull_meV_per_atom": 12, "magnetic_order": "none"}, "notes_on_the_results": {"notes": ["The highest energy at which Ba 5p holds most of the states is −10.48 eV, and the next band begins 4.15 eV above that.", "The rest of the states lies in shells that aren't named, such as most elements' outer s, or in no orbital, as between the atoms. At the conduction-band bottom it is so large that the named shells are a poor description. Most metals' empty p shells aren't projected on, so their neighbours' counts and shares take in part of that weight."]}, "run_times": {"this_property": ["Our DFT code, r²SCAN single point with density of states, 2 runs (22 atoms, 6×6×6 k-mesh, 12×12×12 k-mesh for the density of states): 33 to 87 s each on 16 vCPUs.", "Of these, the runs added for the analysis of the shells (methods run: r²SCAN) used 8.8 vCPU-minutes.", "Of these, the runs added for the analysis of the band edges (methods run: r²SCAN) used 23 vCPU-minutes.", "A calculation may also rest on runs that weren't added for it."]}}